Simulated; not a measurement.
{"material": "W on AlGaAs₂(110)", "family": "semiconductors under one contact", "design": {"semiconductor": "AlGaAs2", "face": "(110)", "contact": "W"}, "name": "W on AlGaAs₂(110)", "semiconductor": "AlGaAs2", "semiconductor_face": "(110)", "contact": "W", "contact_structure": "bcc", "contact_space_group": "Im-3m", "spin": "none, so any magnetic order is left out", "terminating_element": null, "segregated_element": null, "method": "Periodic cells of alternating semiconductor and contact, each with two interfaces and its own orientation of the contact, which takes the strain. The learned potential PET-MAD chose each cell's endings and arrangement. Our DFT code then relaxed all but the semiconductor's middle in r²SCAN (PAW, 480 eV). A barrier joins r²SCAN's Fermi level to the bulk's HSE06 band edges through the electrostatic potential in that middle, with spin–orbit coupling in the valence edge. It and the interface energy are means of the cell's two interfaces. The interface energy is against the bulk semiconductor and the strained contact, whose strain energy is the learned potential's, at the chemical potentials given, which are in the middle of any range that is left free, and against the pure element for any added atoms. That with no reservoir has each cell at the potentials that favour it least, of those that the two crystals allow with the difference between the two mixed elements held as given. A relaxation has settled once its forces are under 0.12 eV/Å and the next step promises under 0.03 eV, or once they are under 0.35 eV/Å and two steps have gained under 0.03 eV.", "check_against_measurements": {"summary": "The calculated electron barriers were compared with 84 published values, for cleanly laid metals and a few silicides on 16 semiconductors, and their difference between two semiconductors under one contact was 0.42 eV off (root mean square), or 0.38 eV without two partly finished cases. Diamond, SiC, GaN and ZnO were then set aside, as their barriers had been 0.6 to 1.2 eV off in separate checks of changing the contact, and on the other eleven it was 0.30 eV off, against 0.58 eV for predicting none, with barriers that were 0.16 eV too low on average, and nearly 0.4 eV on ZnS, ZnTe and CdTe. The difference between two contacts on one III–V crystal was worse than predicting none, and so was that between two nitrides or other such compounds on Si or Ge. On Ge, counting a later comparison, six of the seven contacts that were calculated under 0.35 eV measure 0.49 to 0.60. The ordered alloys, InAs, GaSb, AlSb, AlP, BP, BAs, BeTe, CdSe, the polar faces of CdS, compound contacts on any of these but Si and Ge, hole barriers, interface energies and the effect of changing the face are unchecked.", "properties": {"electron barrier": {"bar": "missed, with an error in a change of 0.42 eV, against a bar of 0.40 and 1.50 for predicting no change, once two partly finished cases are counted", "least_change_taken_as_resolved": "0.45 eV"}}, "failed": {"a barrier's change between two contacts on one III–V crystal": "an error in a change of 0.22 eV, against a bar of 0.40 and 0.17 for predicting no change", "a barrier's change between two nitrides or other such compounds on Si or Ge": "an error in a change of 0.36 eV, against a bar of 0.40 and 0.26 for predicting no change"}}, "notes": ["arsenic's chemical potential is against its layers as r²SCAN relaxed them, which lie much further apart than in grey arsenic", "every interface is clean and at 0 K; the search lets the outer 3 to 4 Å of each crystal mix, which for a reactive metal can take up most or all of the contact, as that may be only 11 Å thick", "the search is short and can miss the lowest arrangement, and the barriers have no image lowering or band bending", "the k-mesh is shifted to leave out the zone's centre, so states at a band's very edge aren't sampled; a negative barrier means that the Fermi level lies in the band, and its size is rough", "VASP supplied the band edges' small steps from the k-mesh to the true extrema, and the spin–orbit shift", "the two mixed elements' chemical potentials differ as the energies of formation of AlAs and GaAs do, or as nearly as the contact allows", "AlGaAs₂ is an ordered crystal, which stands for the alloy with equal parts", "a parent compound's calculated gap is 0.2 to 0.4 eV too narrow, so this crystal's is probably narrower than the real alloy's"], "caution": "Some of these results are doubtful; see the notes after them.", "electron_barrier_eV": 0.69, "hole_barrier_eV": 1.04, "hse06_band_gap_eV": 1.74, "interface_energy_J_per_m2": 1.89, "interface_energy_with_no_reservoir_J_per_m2": 1.98, "values_are": "means over the cells", "cells_without_a_result": 0, "barrier_standard_error_eV": 0.12, "barrier_standard_error_is": "from these cells' scatter", "chemical_potentials_against_the_elements_eV": {"Al": -0.79, "Ga": -0.45, "As": -0.45, "W": 0.0}, "cells": [{"contact_face": "(100)", "contact_strains_percent": [3.4, -2.6], "area_angstrom2": 91.0, "formula": "Al28As53Ga24W73", "electron_barrier_eV": 0.76, "hole_barrier_eV": 0.98, "interface_energy_J_per_m2": 1.81, "k_mesh": [4, 4, 1], "largest_force_eV_per_angstrom": 0.039, "relaxation_settled": true, "thickest_mixed_layer_angstrom": 0.0, "contact_atoms": 73, "contact_atoms_over_3.6_angstrom_from_the_semiconductors": 37, "structure_from_the_learned_potential": {"lattice_angstrom": [[8.029, 5.667, 0.0], [-8.029, 5.667, 0.0], [-1.17, 1.375, 38.843]], "species": ["W", "W", "W", "W", "W", "W", "W", "W", "W", "W", "W", "W", "W", "W", "W", "W", "W", "W", "W", "W", "W", "W", "W", "W", "W", "W", "W", "As", "As", "Al", "Al", "As", "W", "Al", "Al", "As", "As", "As", "As", "As", "Ga", "Ga", "Ga", "Ga", "Al", "Al", "Al", "Al", "As", "As", "As", "As", "Ga", "As", "Ga", "As", "Ga", "As", "Ga", "As", "Al", "Al", "Al", "Al", "As", "As", "As", "As", "Ga", "As", "Ga", "As", "Ga", "As", "Ga", "As", "Al", "Al", "Al", "Al", "As", "As", "As", "As", "Ga", "As", "Ga", "As", "Ga", "As", "Ga", "As", "Al", "Al", "Al", "Al", "As", "As", "As", "As", "Ga", "As", "Ga", "As", "Ga", "As", "Ga", "As", "As", "As", "As", "Al", "Al", "As", "Al", "Al", "Ga", "Ga", "Ga", "Ga", "As", "As", "As", "As", "As", "Al", "As", "Al", "Al", "As", "Al", "As", "As", "W", "W", "W", "W", "W", "W", "W", "W", "W", "W", "W", "W", "W", "W", "W", "W", "W", "W", "W", "W", "W", "W", "W", "W", "W", "W", "W", "W", "W", "W", "W", "W", "W", "W", "W", "W", "W", "W", "W", "W", "W", "W", "W", "W", "W"], "cartesian_positions_angstrom": [[-4.761, 6.528, -17.068], [4.157, 7.779, -17.05], [1.481, 9.667, -17.054], [-2.976, 9.042, -17.042], [6.832, 5.896, -17.05], [0.589, 2.747, -17.047], [-0.299, 7.149, -17.039], [-2.081, 4.637, -17.044], [2.374, 5.267, -17.029], [-6.994, 6.206, -15.515], [-4.31, 4.318, -15.514], [4.594, 5.595, -15.476], [0.135, 4.951, -15.472], [-0.75, 9.359, -15.462], [2.822, 3.066, -15.452], [-2.522, 6.836, -15.447], [-1.648, 2.443, -15.442], [1.935, 7.463, -15.43], [-4.761, 6.451, -13.978], [6.817, 5.887, -13.921], [-0.293, 7.144, -13.915], [1.527, 9.717, -13.916], [4.172, 7.83, -13.9], [-2.979, 9.114, -13.9], [0.585, 2.723, -13.888], [2.34, 5.192, -13.87], [-2.098, 4.632, -13.866], [-0.652, 9.404, -12.525], [4.51, 5.606, -12.501], [1.952, 7.491, -12.452], [-2.574, 6.946, -12.44], [0.108, 4.936, -12.431], [-7.045, 6.255, -12.424], [2.833, 2.828, -12.366], [-1.601, 2.368, -12.333], [-4.295, 4.415, -12.308], [-5.821, 7.261, -10.183], [-2.038, 6.893, -10.017], [2.007, 7.092, -10.014], [-1.898, 1.634, -9.945], [-0.052, 11.33, -10.068], [0.043, 5.619, -9.977], [4.14, 5.882, -9.966], [-4.076, 5.526, -9.958], [-2.033, 8.458, -8.087], [2.03, 2.83, -8.05], [1.958, 8.487, -8.018], [-1.992, 2.911, -7.934], [4.041, 4.262, -8.098], [-0.024, 9.908, -8.059], [0.04, 4.225, -7.992], [-4.069, 4.185, -7.96], [-4.015, 5.667, -6.022], [2.007, 7.089, -6.022], [8.029, 5.667, -6.022], [-2.007, 7.089, -6.022], [0.0, 5.667, -6.022], [-2.007, 1.422, -6.022], [4.015, 5.667, -6.022], [2.007, 1.422, -6.022], [2.007, 8.5, -4.015], [-2.007, 8.5, -4.015], [-2.007, 2.833, -4.015], [2.007, 2.833, -4.015], [-4.015, 4.245, -4.015], [0.0, 9.911, -4.015], [0.0, 4.245, -4.015], [4.015, 4.245, -4.015], [-4.015, 5.667, -2.007], [2.007, 7.089, -2.007], [8.029, 5.667, -2.007], [-2.007, 7.089, -2.007], [0.0, 5.667, -2.007], [-2.007, 1.422, -2.007], [4.015, 5.667, -2.007], [2.007, 1.422, -2.007], [2.007, 8.5, 0.0], [-2.007, 8.5, 0.0], [-2.007, 2.833, 0.0], [2.007, 2.833, 0.0], [-4.015, 4.245, 0.0], [0.0, 9.911, 0.0], [0.0, 4.245, 0.0], [4.015, 4.245, 0.0], [-4.015, 5.667, 2.007], [2.007, 7.089, 2.007], [8.029, 5.667, 2.007], [-2.007, 7.089, 2.007], [0.0, 5.667, 2.007], [-2.007, 1.422, 2.007], [4.015, 5.667, 2.007], [2.007, 1.422, 2.007], [2.007, 8.5, 4.015], [-2.007, 8.5, 4.015], [-2.007, 2.833, 4.015], [2.007, 2.833, 4.015], [-4.015, 4.245, 4.015], [0.0, 9.911, 4.015], [0.0, 4.245, 4.015], [4.015, 4.245, 4.015], [-4.015, 5.667, 6.022], [2.007, 7.089, 6.022], [8.029, 5.667, 6.022], [-2.007, 7.089, 6.022], [0.0, 5.667, 6.022], [-2.007, 1.422, 6.022], [4.015, 5.667, 6.022], [2.007, 1.422, 6.022], [-0.077, 4.139, 7.951], [4.027, 4.193, 7.965], [0.064, 9.959, 8.055], [-1.931, 8.579, 7.94], [2.002, 2.864, 7.975], [-4.029, 4.298, 8.159], [-2.102, 2.8, 8.043], [1.999, 8.467, 8.11], [-0.139, 5.495, 9.931], [3.961, 5.537, 9.972], [0.063, 11.471, 9.989], [-3.866, 6.018, 9.977], [-1.793, 7.331, 9.983], [5.939, 7.003, 10.016], [1.901, 6.854, 10.032], [-5.974, 7.263, 10.036], [-0.436, 4.229, 12.312], [-1.434, 8.352, 12.361], [3.887, 4.73, 12.4], [2.109, 2.283, 12.432], [1.204, 6.773, 12.444], [0.229, 11.054, 12.494], [5.714, 7.285, 12.465], [-3.314, 6.045, 12.558], [2.986, 9.06, 12.624], [-2.757, 3.855, 13.889], [6.093, 5.006, 13.899], [-5.519, 5.665, 13.917], [1.674, 4.48, 13.903], [-0.114, 1.947, 13.926], [-3.694, 8.222, 13.924], [-1.029, 6.244, 13.95], [0.728, 8.898, 13.958], [3.478, 6.898, 13.964], [2.098, 2.237, 15.449], [5.688, 7.26, 15.452], [2.997, 9.158, 15.466], [-1.481, 8.523, 15.472], [1.216, 6.635, 15.479], [-0.577, 4.122, 15.501], [-3.254, 6.0, 15.495], [0.303, 11.059, 15.499], [3.888, 4.745, 15.52], [-2.809, 3.8, 17.051], [-5.488, 5.692, 17.05], [6.113, 5.064, 17.056], [1.656, 4.436, 17.062], [-3.703, 8.209, 17.062], [-0.131, 1.917, 17.058], [0.76, 8.838, 17.066], [3.442, 6.954, 17.067], [-1.024, 6.324, 17.069], [0.314, 11.044, 18.63], [2.1, 2.229, 18.62], [3.884, 4.75, 18.641], [2.991, 9.154, 18.628], [-3.257, 6.008, 18.632], [-1.469, 8.524, 18.631], [5.666, 7.269, 18.624], [-0.577, 4.12, 18.634], [1.207, 6.641, 18.635], [0.759, 8.84, 20.234], [-5.484, 5.692, 20.211], [-3.698, 8.214, 20.228], [3.434, 6.955, 20.226], [-2.809, 3.805, 20.226], [-1.025, 6.325, 20.226], [6.112, 5.062, 20.223], [-0.135, 1.918, 20.209], [1.654, 4.436, 20.227]]}, "structure_relaxed_in_r2scan": {"lattice_angstrom": [[8.029, 5.667, 0.0], [-8.029, 5.667, 0.0], [-1.163, 1.396, 38.756]], "species": ["W", "W", "W", "W", "W", "W", "W", "W", "W", "W", "W", "W", "W", "W", "W", "W", "W", "W", "W", "W", "W", "W", "W", "W", "W", "W", "W", "As", "As", "Al", "Al", "As", "W", "Al", "Al", "As", "As", "As", "As", "As", "Ga", "Ga", "Ga", "Ga", "Al", "Al", "Al", "Al", "As", "As", "As", "As", "Ga", "As", "Ga", "As", "Ga", "As", "Ga", "As", "Al", "Al", "Al", "Al", "As", "As", "As", "As", "Ga", "As", "Ga", "As", "Ga", "As", "Ga", "As", "Al", "Al", "Al", "Al", "As", "As", "As", "As", "Ga", "As", "Ga", "As", "Ga", "As", "Ga", "As", "Al", "Al", "Al", "Al", "As", "As", "As", "As", "Ga", "As", "Ga", "As", "Ga", "As", "Ga", "As", "As", "As", "As", "Al", "Al", "As", "Al", "Al", "Ga", "Ga", "Ga", "Ga", "As", "As", "As", "As", "As", "Al", "As", "Al", "Al", "As", "Al", "As", "As", "W", "W", "W", "W", "W", "W", "W", "W", "W", "W", "W", "W", "W", "W", "W", "W", "W", "W", "W", "W", "W", "W", "W", "W", "W", "W", "W", "W", "W", "W", "W", "W", "W", "W", "W", "W", "W", "W", "W", "W", "W", "W", "W", "W", "W"], "cartesian_positions_angstrom": [[-4.761, 6.487, -17.035], [4.158, 7.742, -17.024], [1.483, 9.63, -17.02], [-2.975, 9.0, -17.02], [6.833, 5.856, -17.015], [0.584, 2.708, -17.015], [-0.294, 7.115, -17.023], [-2.081, 4.594, -17.027], [2.37, 5.228, -17.016], [-6.992, 6.164, -15.473], [-4.302, 4.272, -15.445], [4.586, 5.551, -15.428], [0.132, 4.917, -15.443], [-0.752, 9.324, -15.403], [2.81, 3.027, -15.423], [-2.509, 6.787, -15.423], [-1.648, 2.396, -15.403], [1.942, 7.42, -15.405], [-4.761, 6.447, -13.958], [6.814, 5.818, -13.872], [-0.289, 7.109, -13.926], [1.506, 9.697, -13.907], [4.192, 7.774, -13.887], [-2.982, 9.061, -13.905], [0.587, 2.703, -13.866], [2.327, 5.167, -13.892], [-2.091, 4.586, -13.862], [-0.631, 9.316, -12.356], [4.477, 5.516, -12.431], [1.949, 7.482, -12.428], [-2.558, 6.938, -12.431], [0.113, 4.887, -12.38], [-7.005, 6.225, -12.402], [2.844, 2.835, -12.345], [-1.556, 2.308, -12.299], [-4.318, 4.381, -12.278], [-5.787, 7.278, -10.208], [-2.029, 6.881, -10.022], [2.004, 7.08, -10.016], [-1.928, 1.646, -9.932], [-0.068, 11.366, -10.078], [0.044, 5.598, -9.962], [4.136, 5.86, -9.947], [-4.061, 5.506, -9.95], [-2.026, 8.458, -8.099], [2.023, 2.813, -8.059], [1.949, 8.491, -8.028], [-1.999, 2.92, -7.928], [4.035, 4.25, -8.074], [-0.028, 9.927, -8.075], [0.043, 4.22, -7.973], [-4.077, 4.186, -7.937], [-4.015, 5.667, -6.022], [2.007, 7.089, -6.022], [8.029, 5.667, -6.022], [-2.007, 7.089, -6.022], [0.0, 5.667, -6.022], [-2.007, 1.422, -6.022], [4.015, 5.667, -6.022], [2.007, 1.422, -6.022], [2.007, 8.5, -4.015], [-2.007, 8.5, -4.015], [-2.007, 2.833, -4.015], [2.007, 2.833, -4.015], [-4.015, 4.245, -4.015], [0.0, 9.911, -4.015], [0.0, 4.245, -4.015], [4.015, 4.245, -4.015], [-4.015, 5.667, -2.007], [2.007, 7.089, -2.007], [8.029, 5.667, -2.007], [-2.007, 7.089, -2.007], [0.0, 5.667, -2.007], [-2.007, 1.422, -2.007], [4.015, 5.667, -2.007], [2.007, 1.422, -2.007], [2.007, 8.5, 0.0], [-2.007, 8.5, 0.0], [-2.007, 2.833, 0.0], [2.007, 2.833, 0.0], [-4.015, 4.245, 0.0], [0.0, 9.911, 0.0], [0.0, 4.245, 0.0], [4.015, 4.245, 0.0], [-4.015, 5.667, 2.007], [2.007, 7.089, 2.007], [8.029, 5.667, 2.007], [-2.007, 7.089, 2.007], [0.0, 5.667, 2.007], [-2.007, 1.422, 2.007], [4.015, 5.667, 2.007], [2.007, 1.422, 2.007], [2.007, 8.5, 4.015], [-2.007, 8.5, 4.015], [-2.007, 2.833, 4.015], [2.007, 2.833, 4.015], [-4.015, 4.245, 4.015], [0.0, 9.911, 4.015], [0.0, 4.245, 4.015], [4.015, 4.245, 4.015], [-4.015, 5.667, 6.022], [2.007, 7.089, 6.022], [8.029, 5.667, 6.022], [-2.007, 7.089, 6.022], [0.0, 5.667, 6.022], [-2.007, 1.422, 6.022], [4.015, 5.667, 6.022], [2.007, 1.422, 6.022], [-0.079, 4.127, 7.924], [4.033, 4.194, 7.954], [0.066, 9.959, 8.037], [-1.929, 8.576, 7.947], [2.008, 2.866, 7.981], [-4.033, 4.299, 8.148], [-2.107, 2.799, 8.048], [1.996, 8.458, 8.123], [-0.152, 5.472, 9.912], [3.95, 5.529, 9.969], [0.06, 11.469, 9.972], [-3.853, 6.004, 9.99], [-1.786, 7.346, 9.998], [5.928, 7.004, 10.016], [1.883, 6.832, 10.021], [-5.971, 7.259, 10.032], [-0.409, 4.199, 12.264], [-1.398, 8.366, 12.344], [3.896, 4.72, 12.372], [2.104, 2.24, 12.407], [1.219, 6.786, 12.422], [0.221, 10.993, 12.422], [5.688, 7.308, 12.433], [-3.352, 6.028, 12.519], [3.047, 9.005, 12.44], [-2.775, 3.862, 13.895], [6.102, 5.008, 13.896], [-5.518, 5.622, 13.92], [1.672, 4.464, 13.885], [-0.117, 1.922, 13.935], [-3.696, 8.213, 13.924], [-1.021, 6.228, 13.931], [0.756, 8.898, 13.949], [3.474, 6.901, 13.97], [2.098, 2.222, 15.412], [5.692, 7.243, 15.418], [2.996, 9.143, 15.421], [-1.473, 8.511, 15.421], [1.223, 6.612, 15.431], [-0.571, 4.102, 15.444], [-3.245, 5.987, 15.447], [0.304, 11.046, 15.453], [3.896, 4.725, 15.465], [-2.801, 3.784, 17.028], [-5.483, 5.678, 17.03], [6.118, 5.047, 17.038], [1.66, 4.419, 17.032], [-3.7, 8.194, 17.035], [-0.125, 1.903, 17.042], [0.764, 8.822, 17.036], [3.449, 6.938, 17.042], [-1.016, 6.309, 17.033], [0.32, 11.028, 18.589], [2.104, 2.214, 18.586], [3.89, 4.732, 18.596], [2.995, 9.141, 18.581], [-3.247, 5.991, 18.585], [-1.464, 8.51, 18.591], [5.672, 7.254, 18.593], [-0.57, 4.107, 18.587], [1.216, 6.624, 18.595], [0.769, 8.825, 20.176], [-5.475, 5.678, 20.176], [-3.684, 8.199, 20.178], [3.437, 6.936, 20.188], [-2.805, 3.783, 20.177], [-1.023, 6.308, 20.175], [6.119, 5.051, 20.188], [-0.126, 1.901, 20.17], [1.658, 4.418, 20.176]]}}, {"contact_face": "(110)", "contact_strains_percent": [3.4, 3.2], "area_angstrom2": 45.5, "formula": "Al14As30Ga14W42", "electron_barrier_eV": 0.42, "hole_barrier_eV": 1.32, "interface_energy_J_per_m2": 1.9, "k_mesh": [6, 4, 1], "largest_force_eV_per_angstrom": 0.106, "relaxation_settled": true, "thickest_mixed_layer_angstrom": 0.0, "contact_atoms": 42, "contact_atoms_over_3.6_angstrom_from_the_semiconductors": 30, "structure_from_the_learned_potential": {"lattice_angstrom": [[0.0, 5.667, 0.0], [-8.029, 0.0, 0.0], [-3.352, -1.892, 43.781]], "species": ["W", "W", "W", "W", "W", "W", "W", "W", "W", "W", "W", "W", "As", "As", "Al", "Al", "As", "As", "As", "Ga", "Ga", "Al", "Al", "As", "As", "Ga", "As", "Ga", "As", "Al", "Al", "As", "As", "Ga", "As", "Ga", "As", "Al", "Al", "As", "As", "Ga", "As", "Ga", "As", "Al", "Al", "As", "As", "Ga", "As", "Ga", "As", "As", "As", "Al", "Al", "Ga", "Ga", "As", "As", "As", "As", "Al", "Al", "Ga", "As", "Ga", "As", "As", "W", "W", "W", "W", "W", "W", "W", "W", "W", "W", "W", "W", "W", "W", "W", "W", "W", "W", "W", "W", "W", "W", "W", "W", "W", "W", "W", "W", "W", "W"], "cartesian_positions_angstrom": [[-6.39, 2.227, -16.531], [-1.004, 1.272, -16.536], [-3.731, 3.197, -16.532], [-3.705, 0.317, -16.522], [-1.023, 4.128, -16.516], [-6.405, 5.059, -16.498], [-2.396, 2.237, -14.5], [-5.029, 1.214, -14.367], [-5.106, 4.05, -14.355], [-7.696, 0.411, -14.313], [-7.752, 3.202, -14.272], [-2.303, 5.124, -14.238], [-3.812, 2.699, -12.459], [-4.092, 5.391, -12.434], [-1.132, 1.712, -12.354], [-6.361, 2.15, -12.329], [-0.511, 4.686, -12.276], [-1.902, 1.448, -10.008], [-6.138, 1.426, -9.994], [-4.022, 5.842, -9.99], [-0.033, 5.578, -9.906], [-6.012, 2.838, -8.01], [-2.008, 2.852, -8.013], [-4.014, 4.262, -8.102], [-8.02, 4.182, -7.966], [-4.015, 0.0, -6.022], [-6.022, 1.422, -6.022], [0.0, 0.0, -6.022], [-2.007, 1.422, -6.022], [-6.022, 2.833, -4.015], [-2.007, 2.833, -4.015], [-4.015, 4.245, -4.015], [0.0, 4.245, -4.015], [-4.015, 0.0, -2.007], [-6.022, 1.422, -2.007], [0.0, 0.0, -2.007], [-2.007, 1.422, -2.007], [-6.022, 2.833, 0.0], [-2.007, 2.833, 0.0], [-4.015, 4.245, 0.0], [0.0, 4.245, 0.0], [-4.015, 0.0, 2.007], [-6.022, 1.422, 2.007], [0.0, 0.0, 2.007], [-2.007, 1.422, 2.007], [-6.022, 2.833, 4.015], [-2.007, 2.833, 4.015], [-4.015, 4.245, 4.015], [0.0, 4.245, 4.015], [-4.015, 0.0, 6.022], [-6.022, 1.422, 6.022], [0.0, 0.0, 6.022], [-2.007, 1.422, 6.022], [-3.998, 4.228, 8.026], [-0.022, 4.235, 8.039], [-6.026, 2.858, 8.0], [-2.01, 2.797, 8.052], [-4.025, 5.669, 9.996], [-8.021, 5.696, 10.004], [-6.012, 1.378, 9.958], [-2.015, 1.417, 10.125], [-7.932, 4.213, 11.955], [-4.14, 4.231, 11.975], [-6.052, 2.709, 11.95], [-2.029, 3.0, 12.018], [-4.393, 4.968, 14.297], [-6.51, 1.845, 14.279], [-7.202, 4.512, 14.323], [-1.826, 5.566, 14.447], [-2.096, 2.57, 14.439], [-0.297, 2.272, 16.235], [-5.74, 0.363, 16.264], [-5.684, 3.218, 16.332], [-3.019, 4.063, 16.358], [-3.095, 1.228, 16.364], [-0.397, 5.084, 16.496], [-4.398, 2.228, 18.497], [-7.047, 1.291, 18.514], [-7.03, 4.106, 18.523], [-1.724, 0.367, 18.53], [-1.698, 3.156, 18.518], [-4.385, 5.064, 18.525], [-0.365, 5.058, 20.711], [-0.365, 2.227, 20.695], [-3.048, 1.288, 20.708], [-5.724, 0.343, 20.689], [-3.041, 4.115, 20.691], [-5.719, 3.171, 20.697], [-1.707, 0.336, 22.887], [-1.706, 3.169, 22.893], [-4.382, 2.229, 22.886], [-7.059, 1.283, 22.89], [-4.383, 5.06, 22.891], [-7.059, 4.114, 22.885], [-3.049, 1.286, 25.086], [-3.044, 4.112, 25.079], [-5.72, 3.168, 25.08], [-0.374, 2.23, 25.072], [-5.72, 0.334, 25.065], [-0.366, 5.056, 25.085]]}, "structure_relaxed_in_r2scan": {"lattice_angstrom": [[0.0, 5.667, 0.0], [-8.029, 0.0, 0.0], [-3.352, -1.887, 43.776]], "species": ["W", "W", "W", "W", "W", "W", "W", "W", "W", "W", "W", "W", "As", "As", "Al", "Al", "As", "As", "As", "Ga", "Ga", "Al", "Al", "As", "As", "Ga", "As", "Ga", "As", "Al", "Al", "As", "As", "Ga", "As", "Ga", "As", "Al", "Al", "As", "As", "Ga", "As", "Ga", "As", "Al", "Al", "As", "As", "Ga", "As", "Ga", "As", "As", "As", "Al", "Al", "Ga", "Ga", "As", "As", "As", "As", "Al", "Al", "Ga", "As", "Ga", "As", "As", "W", "W", "W", "W", "W", "W", "W", "W", "W", "W", "W", "W", "W", "W", "W", "W", "W", "W", "W", "W", "W", "W", "W", "W", "W", "W", "W", "W", "W", "W"], "cartesian_positions_angstrom": [[-6.39, 2.217, -16.522], [-1.017, 1.246, -16.523], [-3.723, 3.193, -16.547], [-3.694, 0.322, -16.514], [-1.037, 4.109, -16.509], [-6.398, 5.054, -16.49], [-2.395, 2.256, -14.503], [-5.02, 1.216, -14.351], [-5.102, 4.005, -14.391], [-7.687, 0.401, -14.371], [-7.76, 3.192, -14.284], [-2.368, 5.069, -14.19], [-3.702, 2.777, -12.446], [-4.268, 5.386, -12.42], [-1.156, 1.588, -12.396], [-6.365, 2.176, -12.332], [-0.477, 4.669, -12.286], [-1.894, 1.401, -10.011], [-6.134, 1.469, -9.984], [-4.039, 5.844, -9.994], [0.008, 5.558, -9.936], [-6.013, 2.854, -8.003], [-2.001, 2.837, -8.041], [-4.008, 4.266, -8.086], [-8.02, 4.191, -7.954], [-4.015, 0.0, -6.022], [-6.022, 1.422, -6.022], [0.0, 0.0, -6.022], [-2.007, 1.422, -6.022], [-6.022, 2.833, -4.015], [-2.007, 2.833, -4.015], [-4.015, 4.245, -4.015], [0.0, 4.245, -4.015], [-4.015, 0.0, -2.007], [-6.022, 1.422, -2.007], [0.0, 0.0, -2.007], [-2.007, 1.422, -2.007], [-6.022, 2.833, 0.0], [-2.007, 2.833, 0.0], [-4.015, 4.245, 0.0], [0.0, 4.245, 0.0], [-4.015, 0.0, 2.007], [-6.022, 1.422, 2.007], [0.0, 0.0, 2.007], [-2.007, 1.422, 2.007], [-6.022, 2.833, 4.015], [-2.007, 2.833, 4.015], [-4.015, 4.245, 4.015], [0.0, 4.245, 4.015], [-4.015, 0.0, 6.022], [-6.022, 1.422, 6.022], [0.0, 0.0, 6.022], [-2.007, 1.422, 6.022], [-3.994, 4.238, 8.019], [-0.018, 4.259, 8.04], [-6.029, 2.867, 8.011], [-1.999, 2.811, 8.055], [-4.027, 5.686, 9.995], [-8.013, 5.695, 10.046], [-6.01, 1.396, 9.962], [-2.013, 1.429, 10.112], [-7.925, 4.214, 11.991], [-4.124, 4.283, 11.98], [-6.024, 2.732, 11.972], [-2.032, 3.014, 12.009], [-4.428, 4.983, 14.321], [-6.518, 1.841, 14.28], [-7.158, 4.428, 14.384], [-1.676, 5.667, 14.432], [-2.282, 2.562, 14.408], [-0.376, 2.238, 16.181], [-5.765, 0.377, 16.269], [-5.683, 3.225, 16.382], [-3.019, 4.072, 16.327], [-3.099, 1.186, 16.386], [-0.386, 5.083, 16.482], [-4.399, 2.226, 18.476], [-7.071, 1.282, 18.498], [-7.042, 4.091, 18.51], [-1.723, 0.367, 18.53], [-1.7, 3.166, 18.5], [-4.392, 5.059, 18.509], [-0.374, 5.056, 20.711], [-0.37, 2.227, 20.688], [-3.052, 1.282, 20.704], [-5.731, 0.341, 20.677], [-3.044, 4.114, 20.679], [-5.723, 3.168, 20.702], [-1.711, 0.331, 22.877], [-1.714, 3.16, 22.888], [-4.383, 2.231, 22.88], [-7.064, 1.283, 22.883], [-4.384, 5.062, 22.886], [-7.062, 4.109, 22.876], [-3.056, 1.278, 25.09], [-3.046, 4.111, 25.068], [-5.718, 3.167, 25.072], [-0.378, 2.228, 25.059], [-5.727, 0.33, 25.052], [-0.365, 5.055, 25.084]]}}, {"contact_face": "(110)", "contact_strains_percent": [2.9, -4.2], "area_angstrom2": 91.0, "formula": "Al28As61Ga33W78", "electron_barrier_eV": 0.62, "hole_barrier_eV": 1.12, "interface_energy_J_per_m2": 1.88, "rough_electron_barriers_at_the_semiconductors_upper_and_lower_faces_from_the_field_in_its_middle_eV": [0.49, 0.74], "k_mesh": [4, 2, 1], "largest_force_eV_per_angstrom": 0.041, "relaxation_settled": true, "thickest_mixed_layer_angstrom": 0.0, "contact_atoms": 78, "contact_atoms_over_3.6_angstrom_from_the_semiconductors": 52, "structure_from_the_learned_potential": {"lattice_angstrom": [[4.015, 5.667, 0.0], [-12.044, 5.667, 0.0], [-2.152, 2.157, 43.97]], "species": ["W", "W", "W", "W", "W", "W", "W", "W", "W", "W", "W", "W", "W", "W", "W", "W", "W", "W", "W", "W", "W", "W", "W", "W", "W", "W", "As", "As", "As", "As", "Ga", "Ga", "Ga", "Ga", "Ga", "Al", "Al", "As", "Al", "Al", "As", "As", "As", "As", "As", "As", "As", "Ga", "Ga", "Ga", "Ga", "Al", "Al", "Al", "Al", "As", "As", "As", "As", "Ga", "As", "Ga", "As", "Ga", "As", "Ga", "As", "Al", "Al", "Al", "Al", "As", "As", "As", "As", "Ga", "As", "Ga", "As", "Ga", "As", "Ga", "As", "Al", "Al", "Al", "Al", "As", "As", "As", "As", "Ga", "As", "Ga", "As", "Ga", "As", "Ga", "As", "Al", "Al", "Al", "Al", "As", "As", "As", "As", "Ga", "As", "Ga", "As", "Ga", "As", "Ga", "As", "As", "As", "As", "As", "Al", "Al", "Al", "Al", "Ga", "Ga", "Ga", "Ga", "As", "As", "As", "As", "As", "Al", "As", "As", "As", "Al", "Al", "Al", "Ga", "Ga", "Ga", "Ga", "As", "As", "As", "As", "As", "W", "W", "W", "W", "W", "W", "W", "W", "W", "W", "W", "W", "W", "W", "W", "W", "W", "W", "W", "W", "W", "W", "W", "W", "W", "W", "W", "W", "W", "W", "W", "W", "W", "W", "W", "W", "W", "W", "W", "W", "W", "W", "W", "W", "W", "W", "W", "W", "W", "W", "W", "W"], "cartesian_positions_angstrom": [[-8.644, 5.136, -18.605], [-2.461, 8.605, -18.611], [-1.496, 1.244, -18.618], [-7.362, 10.372, -18.605], [-0.248, 6.442, -18.616], [-0.87, 3.847, -18.61], [1.899, 4.263, -18.606], [-3.062, 6.023, -18.597], [-3.677, 3.412, -18.602], [-7.998, 7.748, -18.575], [-5.833, 5.58, -18.571], [-10.772, 7.329, -18.571], [-5.226, 8.173, -18.549], [3.549, 5.796, -16.435], [-7.538, 4.046, -16.42], [-1.316, 7.522, -16.411], [-1.992, 4.918, -16.41], [-4.803, 4.474, -16.398], [-9.044, 8.885, -16.371], [-2.559, 2.358, -16.38], [-6.987, 6.609, -16.338], [0.843, 5.387, -16.353], [-6.287, 9.263, -16.266], [0.205, 2.793, -16.27], [-9.733, 6.21, -16.262], [-4.15, 7.069, -16.157], [-2.606, 8.413, -14.47], [-10.158, 7.868, -14.343], [0.22, 7.017, -14.344], [-5.92, 7.573, -14.274], [-7.664, 10.385, -14.29], [-8.267, 5.345, -14.233], [-1.138, 1.34, -14.211], [-3.32, 5.068, -14.225], [-0.629, 4.569, -14.186], [-1.966, 2.506, -12.085], [-2.056, 8.726, -12.076], [-3.885, 4.156, -12.058], [-10.039, 8.555, -11.98], [-5.954, 8.487, -11.972], [-8.102, 4.418, -11.957], [-7.959, 9.838, -11.94], [-0.092, 4.077, -11.87], [-2.02, 7.147, -10.151], [-5.956, 7.035, -10.03], [-10.052, 7.12, -10.009], [-2.036, 1.314, -9.989], [-3.945, 5.632, -10.068], [-0.063, 5.666, -10.031], [-8.01, 11.336, -9.988], [-8.046, 5.755, -9.946], [-1.999, 8.494, -8.055], [-2.019, 2.804, -8.029], [-5.994, 8.484, -8.027], [-10.059, 8.534, -8.003], [-4.001, 4.235, -8.047], [-0.043, 4.245, -8.028], [-8.008, 9.881, -8.021], [-8.018, 4.243, -8.026], [-8.029, 5.667, -6.022], [-6.022, 7.089, -6.022], [-4.015, 5.667, -6.022], [-2.007, 7.089, -6.022], [4.015, 5.667, -6.022], [-10.037, 7.089, -6.022], [0.0, 5.667, -6.022], [-2.007, 1.422, -6.022], [-6.022, 8.5, -4.015], [-6.022, 2.833, -4.015], [2.007, 2.833, -4.015], [-2.007, 2.833, -4.015], [-8.029, 4.245, -4.015], [-4.015, 4.245, -4.015], [-8.029, 9.911, -4.015], [0.0, 4.245, -4.015], [-8.029, 5.667, -2.007], [-6.022, 7.089, -2.007], [-4.015, 5.667, -2.007], [-2.007, 7.089, -2.007], [4.015, 5.667, -2.007], [-10.037, 7.089, -2.007], [0.0, 5.667, -2.007], [-2.007, 1.422, -2.007], [-6.022, 8.5, 0.0], [-6.022, 2.833, 0.0], [-10.037, 8.5, 0.0], [-2.007, 2.833, 0.0], [-8.029, 4.245, 0.0], [-4.015, 4.245, 0.0], [-8.029, 9.911, 0.0], [0.0, 4.245, 0.0], [-8.029, 5.667, 2.007], [-6.022, 7.089, 2.007], [-4.015, 5.667, 2.007], [-2.007, 7.089, 2.007], [4.015, 5.667, 2.007], [-10.037, 7.089, 2.007], [0.0, 5.667, 2.007], [-2.007, 1.422, 2.007], [-6.022, 8.5, 4.015], [-6.022, 2.833, 4.015], [-10.037, 8.5, 4.015], [-2.007, 2.833, 4.015], [-8.029, 4.245, 4.015], [-4.015, 4.245, 4.015], [-8.029, 9.911, 4.015], [0.0, 4.245, 4.015], [-8.029, 5.667, 6.022], [-6.022, 7.089, 6.022], [-4.015, 5.667, 6.022], [-2.007, 7.089, 6.022], [4.015, 5.667, 6.022], [-10.037, 7.089, 6.022], [0.0, 5.667, 6.022], [-2.007, 1.422, 6.022], [0.027, 4.212, 8.015], [-4.043, 4.233, 8.028], [-8.033, 9.922, 8.034], [-8.038, 4.221, 8.046], [-2.014, 2.852, 8.018], [-6.043, 8.494, 8.032], [-2.023, 8.48, 8.025], [-10.006, 8.476, 8.03], [0.032, 5.689, 9.95], [-8.031, 11.4, 9.983], [-4.092, 5.684, 9.993], [-7.995, 5.608, 10.066], [-2.015, 6.99, 9.998], [-2.01, 1.464, 10.061], [-9.991, 7.037, 10.053], [-6.075, 7.113, 10.09], [0.017, 4.272, 11.937], [-9.998, 8.595, 11.907], [-4.143, 4.216, 11.954], [-8.064, 10.034, 11.975], [-7.97, 4.019, 11.999], [-2.054, 2.974, 11.996], [-1.985, 8.272, 12.035], [-6.106, 8.512, 12.115], [-4.206, 5.036, 14.217], [3.388, 5.283, 14.244], [0.243, 4.933, 14.241], [-7.417, 4.447, 14.314], [-6.307, 7.35, 14.303], [-1.916, 7.115, 14.299], [-9.667, 8.201, 14.337], [-2.13, 2.604, 14.442], [-10.011, 5.498, 14.461], [-5.823, 5.615, 16.259], [-7.962, 7.77, 16.249], [1.875, 4.214, 16.292], [-0.286, 6.454, 16.295], [-2.393, 8.652, 16.342], [-3.638, 3.415, 16.367], [-1.482, 1.148, 16.373], [-3.047, 6.01, 16.374], [-5.139, 8.237, 16.386], [-10.816, 7.239, 16.396], [-0.88, 3.812, 16.398], [-7.36, 10.314, 16.498], [-8.601, 5.127, 16.527], [-4.111, 7.095, 18.593], [-1.329, 7.531, 18.588], [-2.589, 2.282, 18.597], [-9.082, 8.81, 18.61], [-6.889, 6.658, 18.613], [-1.954, 4.916, 18.6], [0.814, 5.336, 18.604], [-4.736, 4.489, 18.609], [0.187, 2.723, 18.614], [-6.28, 9.242, 18.652], [-9.687, 6.228, 18.656], [3.575, 5.75, 18.652], [-7.484, 4.05, 18.661], [1.888, 4.243, 20.864], [-1.505, 1.197, 20.87], [-0.261, 6.431, 20.854], [-0.885, 3.813, 20.86], [-3.656, 3.384, 20.854], [-2.416, 8.61, 20.864], [-5.201, 8.174, 20.875], [-3.032, 6.001, 20.857], [-5.808, 5.569, 20.862], [-8.598, 5.122, 20.884], [-7.374, 10.347, 20.883], [-7.988, 7.735, 20.873], [-10.774, 7.299, 20.88], [0.814, 5.337, 23.129], [-2.574, 2.288, 23.118], [-1.335, 7.523, 23.117], [-1.956, 4.906, 23.118], [-4.736, 4.474, 23.115], [-7.518, 4.035, 23.119], [-6.296, 9.257, 23.138], [-4.122, 7.087, 23.126], [-6.908, 6.647, 23.129], [-9.693, 6.21, 23.136], [3.587, 5.764, 23.136], [-9.071, 8.824, 23.136], [0.198, 2.725, 23.131]]}, "structure_relaxed_in_r2scan": {"lattice_angstrom": [[4.015, 5.667, 0.0], [-12.044, 5.667, 0.0], [-2.129, 2.169, 43.982]], "species": ["W", "W", "W", "W", "W", "W", "W", "W", "W", "W", "W", "W", "W", "W", "W", "W", "W", "W", "W", "W", "W", "W", "W", "W", "W", "W", "As", "As", "As", "As", "Ga", "Ga", "Ga", "Ga", "Ga", "Al", "Al", "As", "Al", "Al", "As", "As", "As", "As", "As", "As", "As", "Ga", "Ga", "Ga", "Ga", "Al", "Al", "Al", "Al", "As", "As", "As", "As", "Ga", "As", "Ga", "As", "Ga", "As", "Ga", "As", "Al", "Al", "Al", "Al", "As", "As", "As", "As", "Ga", "As", "Ga", "As", "Ga", "As", "Ga", "As", "Al", "Al", "Al", "Al", "As", "As", "As", "As", "Ga", "As", "Ga", "As", "Ga", "As", "Ga", "As", "Al", "Al", "Al", "Al", "As", "As", "As", "As", "Ga", "As", "Ga", "As", "Ga", "As", "Ga", "As", "As", "As", "As", "As", "Al", "Al", "Al", "Al", "Ga", "Ga", "Ga", "Ga", "As", "As", "As", "As", "As", "Al", "As", "As", "As", "Al", "Al", "Al", "Ga", "Ga", "Ga", "Ga", "As", "As", "As", "As", "As", "W", "W", "W", "W", "W", "W", "W", "W", "W", "W", "W", "W", "W", "W", "W", "W", "W", "W", "W", "W", "W", "W", "W", "W", "W", "W", "W", "W", "W", "W", "W", "W", "W", "W", "W", "W", "W", "W", "W", "W", "W", "W", "W", "W", "W", "W", "W", "W", "W", "W", "W", "W"], "cartesian_positions_angstrom": [[-8.665, 5.132, -18.61], [-2.483, 8.61, -18.622], [-1.525, 1.242, -18.638], [-7.39, 10.376, -18.613], [-0.278, 6.443, -18.641], [-0.898, 3.84, -18.627], [1.869, 4.265, -18.627], [-3.091, 6.017, -18.611], [-3.705, 3.405, -18.628], [-8.021, 7.753, -18.596], [-5.86, 5.572, -18.588], [-10.794, 7.331, -18.587], [-5.254, 8.177, -18.556], [3.523, 5.806, -16.435], [-7.54, 4.032, -16.411], [-1.353, 7.533, -16.443], [-2.009, 4.916, -16.441], [-4.796, 4.475, -16.398], [-9.07, 8.893, -16.399], [-2.58, 2.338, -16.404], [-7.001, 6.606, -16.378], [0.812, 5.391, -16.392], [-6.326, 9.259, -16.285], [0.178, 2.782, -16.299], [-9.745, 6.228, -16.304], [-4.192, 7.056, -16.211], [-2.59, 8.4, -14.46], [-10.158, 7.857, -14.364], [0.184, 7.028, -14.386], [-5.964, 7.595, -14.312], [-7.788, 10.373, -14.29], [-8.326, 5.34, -14.262], [-1.142, 1.394, -14.186], [-3.321, 5.112, -14.243], [-0.625, 4.515, -14.246], [-1.912, 2.53, -12.042], [-2.049, 8.749, -12.075], [-3.856, 4.158, -12.054], [-10.048, 8.558, -12.001], [-5.945, 8.483, -11.994], [-8.108, 4.437, -11.982], [-7.965, 9.823, -11.937], [-0.07, 4.142, -11.9], [-2.019, 7.168, -10.135], [-5.955, 7.034, -10.033], [-10.064, 7.121, -10.012], [-2.019, 1.325, -9.95], [-3.937, 5.634, -10.074], [-0.059, 5.694, -10.031], [-8.009, 11.321, -9.99], [-8.053, 5.761, -9.959], [-1.999, 8.507, -8.055], [-2.01, 2.822, -8.021], [-5.991, 8.483, -8.04], [-10.061, 8.534, -8.017], [-3.996, 4.25, -8.039], [-0.034, 4.265, -8.024], [-8.007, 9.884, -8.011], [-8.019, 4.257, -8.024], [-8.029, 5.667, -6.022], [-6.022, 7.089, -6.022], [-4.015, 5.667, -6.022], [-2.007, 7.089, -6.022], [4.015, 5.667, -6.022], [-10.037, 7.089, -6.022], [0.0, 5.667, -6.022], [-2.007, 1.422, -6.022], [-6.022, 8.5, -4.015], [-6.022, 2.833, -4.015], [2.007, 2.833, -4.015], [-2.007, 2.833, -4.015], [-8.029, 4.245, -4.015], [-4.015, 4.245, -4.015], [-8.029, 9.911, -4.015], [0.0, 4.245, -4.015], [-8.029, 5.667, -2.007], [-6.022, 7.089, -2.007], [-4.015, 5.667, -2.007], [-2.007, 7.089, -2.007], [4.015, 5.667, -2.007], [-10.037, 7.089, -2.007], [0.0, 5.667, -2.007], [-2.007, 1.422, -2.007], [-6.022, 8.5, 0.0], [-6.022, 2.833, 0.0], [-10.037, 8.5, 0.0], [-2.007, 2.833, 0.0], [-8.029, 4.245, 0.0], [-4.015, 4.245, 0.0], [-8.029, 9.911, 0.0], [0.0, 4.245, 0.0], [-8.029, 5.667, 2.007], [-6.022, 7.089, 2.007], [-4.015, 5.667, 2.007], [-2.007, 7.089, 2.007], [4.015, 5.667, 2.007], [-10.037, 7.089, 2.007], [0.0, 5.667, 2.007], [-2.007, 1.422, 2.007], [-6.022, 8.5, 4.015], [-6.022, 2.833, 4.015], [-10.037, 8.5, 4.015], [-2.007, 2.833, 4.015], [-8.029, 4.245, 4.015], [-4.015, 4.245, 4.015], [-8.029, 9.911, 4.015], [0.0, 4.245, 4.015], [-8.029, 5.667, 6.022], [-6.022, 7.089, 6.022], [-4.015, 5.667, 6.022], [-2.007, 7.089, 6.022], [4.015, 5.667, 6.022], [-10.037, 7.089, 6.022], [0.0, 5.667, 6.022], [-2.007, 1.422, 6.022], [0.037, 4.219, 8.003], [-4.043, 4.245, 8.021], [-8.025, 9.932, 8.026], [-8.034, 4.237, 8.045], [-2.011, 2.861, 8.021], [-6.038, 8.498, 8.047], [-2.025, 8.486, 8.031], [-9.998, 8.478, 8.039], [0.052, 5.69, 9.941], [-8.027, 11.402, 9.986], [-4.097, 5.693, 9.997], [-7.98, 5.604, 10.088], [-2.006, 6.98, 9.973], [-1.999, 1.475, 10.044], [-9.98, 7.04, 10.048], [-6.074, 7.133, 10.103], [0.038, 4.283, 11.926], [-9.991, 8.594, 11.917], [-4.142, 4.214, 11.942], [-8.083, 10.076, 12.002], [-7.956, 4.011, 12.011], [-2.034, 2.999, 11.98], [-1.969, 8.243, 12.035], [-6.117, 8.538, 12.162], [-4.217, 4.95, 14.243], [3.291, 5.37, 14.243], [0.244, 4.982, 14.244], [-7.396, 4.374, 14.337], [-6.321, 7.312, 14.32], [-1.896, 7.087, 14.287], [-9.656, 8.18, 14.346], [-2.106, 2.669, 14.406], [-10.029, 5.53, 14.394], [-5.815, 5.62, 16.292], [-7.972, 7.772, 16.302], [1.875, 4.209, 16.304], [-0.317, 6.44, 16.322], [-2.405, 8.638, 16.322], [-3.623, 3.404, 16.353], [-1.507, 1.183, 16.349], [-3.055, 6.009, 16.381], [-5.164, 8.242, 16.382], [-10.822, 7.261, 16.432], [-0.871, 3.818, 16.401], [-7.376, 10.348, 16.428], [-8.627, 5.142, 16.469], [-4.113, 7.111, 18.589], [-1.341, 7.535, 18.581], [-2.593, 2.29, 18.584], [-9.08, 8.832, 18.604], [-6.894, 6.669, 18.594], [-1.963, 4.921, 18.596], [0.811, 5.344, 18.593], [-4.743, 4.49, 18.592], [0.179, 2.726, 18.62], [-6.29, 9.265, 18.618], [-9.688, 6.23, 18.638], [3.572, 5.766, 18.628], [-7.495, 4.058, 18.629], [1.885, 4.255, 20.86], [-1.509, 1.201, 20.87], [-0.263, 6.444, 20.851], [-0.893, 3.822, 20.858], [-3.665, 3.391, 20.842], [-2.423, 8.625, 20.854], [-5.206, 8.185, 20.865], [-3.037, 6.012, 20.853], [-5.816, 5.581, 20.848], [-8.606, 5.135, 20.872], [-7.369, 10.359, 20.871], [-7.994, 7.744, 20.87], [-10.777, 7.309, 20.876], [0.812, 5.346, 23.119], [-2.576, 2.3, 23.11], [-1.334, 7.534, 23.104], [-1.961, 4.915, 23.099], [-4.738, 4.486, 23.098], [-7.524, 4.042, 23.1], [-6.3, 9.27, 23.127], [-4.127, 7.098, 23.111], [-6.916, 6.655, 23.121], [-9.698, 6.217, 23.133], [3.584, 5.779, 23.124], [-9.072, 8.833, 23.124], [0.195, 2.733, 23.126]]}}, {"contact_face": "(100)", "contact_strains_percent": [3.3, -2.5], "area_angstrom2": 91.0, "formula": "Al24As52Ga24W72", "electron_barrier_eV": 0.98, "hole_barrier_eV": 0.76, "interface_energy_J_per_m2": 1.99, "depth_of_the_deepest_atom_whose_bonding_differs_from_the_bulks_angstrom": 3.9, "k_mesh": [4, 2, 1], "largest_force_eV_per_angstrom": 0.09, "relaxation_settled": true, "thickest_mixed_layer_angstrom": 0.0, "contact_atoms": 72, "contact_atoms_over_3.6_angstrom_from_the_semiconductors": 40, "structure_from_the_learned_potential": {"lattice_angstrom": [[4.015, 5.667, 0.0], [-12.044, 5.667, 0.0], [-1.598, 0.179, 37.25]], "species": ["W", "W", "W", "W", "W", "W", "W", "W", "W", "W", "W", "W", "W", "W", "W", "W", "W", "W", "W", "W", "W", "W", "W", "W", "W", "W", "W", "As", "As", "As", "As", "Al", "Al", "Al", "As", "As", "As", "As", "As", "As", "Ga", "Ga", "Ga", "Ga", "Al", "Al", "Al", "Al", "As", "As", "As", "As", "Ga", "As", "Ga", "As", "Ga", "As", "Ga", "As", "Al", "Al", "Al", "Al", "As", "As", "As", "As", "Ga", "As", "Ga", "As", "Ga", "As", "Ga", "As", "Al", "Al", "Al", "Al", "As", "As", "As", "As", "Ga", "As", "Ga", "As", "Ga", "As", "Ga", "As", "Al", "Al", "Al", "Al", "As", "As", "As", "As", "Ga", "As", "Ga", "As", "Ga", "As", "Ga", "As", "As", "As", "As", "Al", "As", "Al", "Al", "Al", "Ga", "Ga", "As", "Ga", "As", "As", "Ga", "As", "Al", "As", "As", "W", "W", "W", "W", "W", "W", "W", "W", "W", "W", "W", "W", "W", "W", "W", "W", "W", "W", "W", "W", "W", "W", "W", "W", "W", "W", "W", "W", "W", "W", "W", "W", "W", "W", "W", "W", "W", "W", "W", "W", "W", "W", "W", "W", "W"], "cartesian_positions_angstrom": [[-3.597, 6.106, -17.076], [-0.468, 5.478, -17.069], [-3.161, 9.239, -17.067], [-4.04, 2.951, -17.072], [-9.85, 7.346, -17.059], [-6.726, 6.728, -17.055], [-6.286, 9.862, -17.05], [2.649, 4.835, -17.044], [-0.919, 2.318, -17.037], [-1.815, 7.378, -15.492], [-5.389, 4.845, -15.517], [-8.507, 5.47, -15.486], [-2.252, 4.224, -15.498], [-8.081, 8.601, -15.469], [0.858, 3.556, -15.481], [-4.946, 7.99, -15.453], [-11.641, 6.08, -15.466], [1.345, 6.736, -15.441], [-3.631, 6.086, -13.966], [-0.489, 5.514, -13.978], [-4.054, 3.0, -13.965], [-3.139, 9.293, -13.906], [-9.834, 7.232, -13.914], [-6.747, 6.634, -13.891], [-6.294, 9.898, -13.904], [2.574, 4.776, -13.89], [-0.786, 2.396, -13.854], [-8.058, 8.569, -12.682], [-2.259, 4.25, -12.646], [-5.264, 4.771, -12.409], [-11.729, 6.07, -12.543], [-1.832, 7.433, -12.416], [1.26, 6.869, -12.452], [-4.909, 7.948, -12.428], [-8.487, 5.283, -12.41], [0.725, 4.108, -12.131], [-9.989, 7.465, -10.07], [-5.935, 7.314, -10.109], [-2.101, 1.366, -10.024], [-1.999, 6.807, -10.029], [-8.084, 5.98, -9.95], [0.065, 5.413, -9.936], [-11.918, 6.02, -9.85], [-4.209, 5.614, -10.025], [-2.038, 8.4, -8.109], [-2.083, 2.813, -8.039], [-5.954, 8.582, -8.014], [-9.973, 8.551, -7.954], [-7.963, 4.306, -8.109], [-7.969, 9.977, -8.064], [-4.093, 4.186, -8.045], [-0.022, 4.123, -7.913], [-8.029, 5.667, -6.022], [-6.022, 7.089, -6.022], [-4.015, 5.667, -6.022], [-2.007, 7.089, -6.022], [4.015, 5.667, -6.022], [-10.037, 7.089, -6.022], [0.0, 5.667, -6.022], [-2.007, 1.422, -6.022], [-6.022, 8.5, -4.015], [-6.022, 2.833, -4.015], [2.007, 2.833, -4.015], [-2.007, 2.833, -4.015], [-8.029, 4.245, -4.015], [-4.015, 4.245, -4.015], [-8.029, 9.911, -4.015], [0.0, 4.245, -4.015], [-8.029, 5.667, -2.007], [-6.022, 7.089, -2.007], [-4.015, 5.667, -2.007], [-2.007, 7.089, -2.007], [4.015, 5.667, -2.007], [-10.037, 7.089, -2.007], [0.0, 5.667, -2.007], [-2.007, 1.422, -2.007], [-6.022, 8.5, 0.0], [-6.022, 2.833, 0.0], [-10.037, 8.5, 0.0], [-2.007, 2.833, 0.0], [-8.029, 4.245, 0.0], [-4.015, 4.245, 0.0], [-8.029, 9.911, 0.0], [0.0, 4.245, 0.0], [-8.029, 5.667, 2.007], [-6.022, 7.089, 2.007], [-4.015, 5.667, 2.007], [-2.007, 7.089, 2.007], [4.015, 5.667, 2.007], [-10.037, 7.089, 2.007], [0.0, 5.667, 2.007], [-2.007, 1.422, 2.007], [-6.022, 8.5, 4.015], [-6.022, 2.833, 4.015], [-10.037, 8.5, 4.015], [-2.007, 2.833, 4.015], [-8.029, 4.245, 4.015], [-4.015, 4.245, 4.015], [-8.029, 9.911, 4.015], [0.0, 4.245, 4.015], [-8.029, 5.667, 6.022], [-6.022, 7.089, 6.022], [-4.015, 5.667, 6.022], [-2.007, 7.089, 6.022], [4.015, 5.667, 6.022], [-10.037, 7.089, 6.022], [0.0, 5.667, 6.022], [-2.007, 1.422, 6.022], [-8.094, 4.112, 7.924], [-3.962, 4.247, 8.019], [-8.065, 10.019, 8.081], [-10.061, 8.604, 7.946], [0.051, 4.372, 8.182], [-6.155, 8.471, 8.023], [-1.938, 8.477, 8.058], [-1.884, 2.805, 8.138], [-8.376, 5.759, 9.684], [-0.632, 0.863, 9.556], [-1.859, 6.801, 10.014], [-4.214, 5.544, 10.145], [-6.293, 6.932, 10.072], [-10.235, 7.336, 10.115], [0.827, 4.903, 10.701], [-2.478, 2.57, 10.928], [-5.567, 3.314, 10.976], [-7.941, 9.966, 11.124], [-4.623, 9.354, 11.189], [2.722, 6.217, 12.221], [-0.296, 6.861, 12.218], [-10.114, 5.704, 12.236], [-3.355, 7.441, 12.29], [-6.902, 5.182, 12.294], [-9.783, 8.734, 12.278], [-6.52, 8.166, 12.337], [-3.774, 4.364, 12.446], [-0.756, 3.7, 12.431], [0.551, 1.827, 13.828], [-5.649, 3.12, 13.834], [1.054, 5.001, 13.871], [-8.33, 6.912, 13.834], [-2.039, 5.624, 13.873], [-4.714, 9.451, 13.847], [-7.876, 10.042, 13.857], [-5.156, 6.298, 13.88], [-2.54, 2.455, 13.912], [-10.108, 5.64, 15.434], [2.823, 6.251, 15.449], [-9.666, 8.776, 15.447], [-0.287, 6.896, 15.461], [-6.97, 5.024, 15.444], [-3.4, 7.544, 15.454], [-6.535, 8.171, 15.448], [-3.853, 4.382, 15.487], [-0.738, 3.735, 15.493], [-8.322, 6.902, 17.014], [-4.749, 9.428, 17.012], [-5.194, 6.28, 17.022], [0.599, 1.852, 17.022], [-7.876, 10.044, 17.02], [-2.52, 2.486, 17.043], [1.048, 5.001, 17.035], [-5.64, 3.128, 17.019], [-2.069, 5.643, 17.033], [-9.659, 8.784, 18.619], [-10.108, 5.639, 18.615], [-6.539, 8.164, 18.616], [-0.733, 3.75, 18.629], [2.83, 6.264, 18.626], [-3.855, 4.387, 18.619], [-0.286, 6.903, 18.634], [-6.982, 5.02, 18.607], [-3.411, 7.54, 18.615]]}, "structure_relaxed_in_r2scan": {"lattice_angstrom": [[4.015, 5.667, 0.0], [-12.044, 5.667, 0.0], [-1.578, 0.162, 37.209]], "species": ["W", "W", "W", "W", "W", "W", "W", "W", "W", "W", "W", "W", "W", "W", "W", "W", "W", "W", "W", "W", "W", "W", "W", "W", "W", "W", "W", "As", "As", "As", "As", "Al", "Al", "Al", "As", "As", "As", "As", "As", "As", "Ga", "Ga", "Ga", "Ga", "Al", "Al", "Al", "Al", "As", "As", "As", "As", "Ga", "As", "Ga", "As", "Ga", "As", "Ga", "As", "Al", "Al", "Al", "Al", "As", "As", "As", "As", "Ga", "As", "Ga", "As", "Ga", "As", "Ga", "As", "Al", "Al", "Al", "Al", "As", "As", "As", "As", "Ga", "As", "Ga", "As", "Ga", "As", "Ga", "As", "Al", "Al", "Al", "Al", "As", "As", "As", "As", "Ga", "As", "Ga", "As", "Ga", "As", "Ga", "As", "As", "As", "As", "Al", "As", "Al", "Al", "Al", "Ga", "Ga", "As", "Ga", "As", "As", "Ga", "As", "Al", "As", "As", "W", "W", "W", "W", "W", "W", "W", "W", "W", "W", "W", "W", "W", "W", "W", "W", "W", "W", "W", "W", "W", "W", "W", "W", "W", "W", "W", "W", "W", "W", "W", "W", "W", "W", "W", "W", "W", "W", "W", "W", "W", "W", "W", "W", "W"], "cartesian_positions_angstrom": [[-3.616, 6.098, -17.061], [-0.482, 5.473, -17.046], [-3.169, 9.239, -17.056], [-4.052, 2.945, -17.054], [-9.86, 7.344, -17.042], [-6.74, 6.719, -17.048], [-6.3, 9.863, -17.043], [2.642, 4.837, -17.037], [-0.93, 2.316, -17.032], [-1.836, 7.367, -15.451], [-5.403, 4.836, -15.471], [-8.523, 5.458, -15.454], [-2.266, 4.22, -15.45], [-8.093, 8.588, -15.422], [0.855, 3.556, -15.464], [-4.96, 7.979, -15.432], [-11.645, 6.075, -15.421], [1.319, 6.735, -15.414], [-3.622, 6.074, -13.963], [-0.514, 5.495, -13.946], [-4.072, 2.993, -13.966], [-3.147, 9.28, -13.904], [-9.82, 7.254, -13.882], [-6.766, 6.664, -13.927], [-6.311, 9.869, -13.926], [2.583, 4.755, -13.898], [-0.831, 2.413, -13.885], [-8.04, 8.613, -12.512], [-2.308, 4.204, -12.444], [-5.279, 4.775, -12.375], [-11.809, 6.146, -12.516], [-1.839, 7.413, -12.397], [1.255, 6.864, -12.432], [-4.958, 7.941, -12.396], [-8.526, 5.298, -12.406], [0.707, 4.096, -12.094], [-9.994, 7.43, -10.068], [-5.914, 7.284, -10.095], [-2.109, 1.333, -10.028], [-1.978, 6.892, -10.002], [-8.063, 5.979, -9.954], [0.018, 5.413, -9.93], [-11.928, 5.987, -9.853], [-4.119, 5.638, -9.954], [-2.036, 8.44, -8.08], [-2.072, 2.784, -8.052], [-5.96, 8.574, -8.02], [-9.984, 8.542, -7.964], [-7.971, 4.316, -8.105], [-7.98, 9.96, -8.054], [-4.062, 4.183, -8.012], [-0.033, 4.118, -7.91], [-8.029, 5.667, -6.022], [-6.022, 7.089, -6.022], [-4.015, 5.667, -6.022], [-2.007, 7.089, -6.022], [4.015, 5.667, -6.022], [-10.037, 7.089, -6.022], [0.0, 5.667, -6.022], [-2.007, 1.422, -6.022], [-6.022, 8.5, -4.015], [-6.022, 2.833, -4.015], [2.007, 2.833, -4.015], [-2.007, 2.833, -4.015], [-8.029, 4.245, -4.015], [-4.015, 4.245, -4.015], [-8.029, 9.911, -4.015], [0.0, 4.245, -4.015], [-8.029, 5.667, -2.007], [-6.022, 7.089, -2.007], [-4.015, 5.667, -2.007], [-2.007, 7.089, -2.007], [4.015, 5.667, -2.007], [-10.037, 7.089, -2.007], [0.0, 5.667, -2.007], [-2.007, 1.422, -2.007], [-6.022, 8.5, 0.0], [-6.022, 2.833, 0.0], [-10.037, 8.5, 0.0], [-2.007, 2.833, 0.0], [-8.029, 4.245, 0.0], [-4.015, 4.245, 0.0], [-8.029, 9.911, 0.0], [0.0, 4.245, 0.0], [-8.029, 5.667, 2.007], [-6.022, 7.089, 2.007], [-4.015, 5.667, 2.007], [-2.007, 7.089, 2.007], [4.015, 5.667, 2.007], [-10.037, 7.089, 2.007], [0.0, 5.667, 2.007], [-2.007, 1.422, 2.007], [-6.022, 8.5, 4.015], [-6.022, 2.833, 4.015], [-10.037, 8.5, 4.015], [-2.007, 2.833, 4.015], [-8.029, 4.245, 4.015], [-4.015, 4.245, 4.015], [-8.029, 9.911, 4.015], [0.0, 4.245, 4.015], [-8.029, 5.667, 6.022], [-6.022, 7.089, 6.022], [-4.015, 5.667, 6.022], [-2.007, 7.089, 6.022], [4.015, 5.667, 6.022], [-10.037, 7.089, 6.022], [0.0, 5.667, 6.022], [-2.007, 1.422, 6.022], [-8.102, 4.114, 7.925], [-3.974, 4.276, 8.009], [-8.057, 10.021, 8.076], [-10.051, 8.603, 7.94], [0.061, 4.378, 8.186], [-6.168, 8.462, 8.021], [-1.942, 8.48, 8.06], [-1.915, 2.832, 8.169], [-8.417, 5.762, 9.682], [-0.642, 0.784, 9.602], [-1.815, 6.816, 9.998], [-4.188, 5.588, 10.134], [-6.316, 6.926, 10.034], [-10.266, 7.341, 10.085], [0.82, 4.883, 10.734], [-2.476, 2.592, 10.902], [-5.572, 3.337, 10.948], [-7.951, 9.95, 11.128], [-4.584, 9.332, 11.164], [2.754, 6.215, 12.223], [-0.282, 6.866, 12.204], [-10.085, 5.699, 12.221], [-3.345, 7.421, 12.285], [-6.911, 5.202, 12.293], [-9.776, 8.685, 12.278], [-6.524, 8.124, 12.319], [-3.792, 4.39, 12.423], [-0.757, 3.698, 12.434], [0.563, 1.826, 13.836], [-5.637, 3.101, 13.819], [1.05, 4.989, 13.843], [-8.322, 6.896, 13.835], [-2.037, 5.613, 13.864], [-4.71, 9.437, 13.823], [-7.873, 10.033, 13.844], [-5.158, 6.28, 13.884], [-2.522, 2.454, 13.879], [-10.099, 5.625, 15.414], [2.825, 6.236, 15.44], [-9.663, 8.76, 15.429], [-0.281, 6.886, 15.443], [-6.962, 5.015, 15.433], [-3.39, 7.528, 15.442], [-6.526, 8.15, 15.426], [-3.853, 4.374, 15.47], [-0.737, 3.729, 15.488], [-8.313, 6.885, 17.002], [-4.743, 9.409, 16.987], [-5.185, 6.263, 17.01], [0.606, 1.838, 17.007], [-7.872, 10.027, 16.997], [-2.517, 2.471, 17.018], [1.051, 4.986, 17.012], [-5.637, 3.112, 17.004], [-2.064, 5.627, 17.017], [-9.655, 8.765, 18.606], [-10.106, 5.62, 18.595], [-6.528, 8.144, 18.591], [-0.727, 3.728, 18.616], [2.834, 6.246, 18.612], [-3.847, 4.372, 18.609], [-0.281, 6.882, 18.611], [-6.977, 5.003, 18.593], [-3.4, 7.525, 18.601]]}}], "notes_on_the_results": {"notes": ["in cells 2 and 4 the two interfaces together are rich in the semiconductor's anions, as the search could choose among a face's endings and add atoms; a real contact with fewer to draw on could have another barrier", "the search could add or remove atoms at the chemical potentials given, as if from a reservoir, and the interface energy includes what that gained; had the two crystals been their only source, with pure elements left over or the alloy's proportions shifted, the same cells would give 1.98 J/m², or less if those elements reacted in turn"]}, "run_times": ["structure search with the learned potential PET-MAD, 5 runs (100 to 200 atoms): 264 to 851 s each on 16 vCPUs (AMD EPYC, Intel Xeon).", "r²SCAN relaxation in our DFT code, 3 runs (100 to 178 atoms): 143 to 832 s each on 16 vCPUs (AMD EPYC, Intel Xeon).", "r²SCAN single point in our DFT code (178 atoms): 726 s on 60 vCPUs (Intel Xeon).", "r²SCAN single point in our DFT code (100 atoms): 244 s on 16 vCPUs (Intel Xeon).", "r²SCAN relaxation in our DFT code (200 atoms): 369 s on 60 vCPUs (Intel Xeon).", "r²SCAN single point in our DFT code, 2 runs (172 to 200 atoms): 107 to 141 s each on 60 vCPUs (AMD EPYC)."]}